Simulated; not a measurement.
{"formula": "SrEuCu2S2F2", "space_group": "P4mm", "property": "magnetic ordering temperature, exchange couplings and magnons", "method": {"name": "r²SCAN+U (U = 5.4 eV on Eu) linear response, with a classical Monte Carlo", "program": "The DFT code and UppASD 6.0.2", "known_error": "It gave 0.5 to 2.9 times the measured one, and came within a quarter for none."}, "notes": ["These values belong to the calculated collinear order, which may well not be the real one, and another order would have others.", "The spins are turned slightly, with all the electrons free to relax, and the energy is mapped on E = −Σ J e·e over pairs of unit vectors, so a positive J favours parallel spins.", "The Curie–Weiss temperature is much rougher than an ordering temperature, and can have the wrong sign where couplings compete.", "A coupling's neighbours are the number of such pairs that an atom of its first site has, on average.", "With the same couplings, quantum spins S would have mean-field and Curie–Weiss temperatures (S + 1)/S times as large as these classical ones.", "The model leaves out the spins' dipolar energy, which matters where they order at a few kelvin.", "With a U the couplings and magnons may still be too strong. Classical spins order too low, which can hide that in the temperature.", "The remaining notes are on the crystal's structure and ground state.", "r²SCAN can make the volume of a compound of divalent Eu 5% too small.", "r²SCAN puts europium's filled 4f states too high, so the real gap may be much wider than r²SCAN's.", "r²SCAN can choose the wrong magnetic order, or give one to a crystal that really has none."], "caution": "Some of these results are doubtful; see the notes after them.", "values": {"curie_temperature_K": 1.7, "mean_field_temperature_K": 2.7, "curie_weiss_temperature_K": 2.7, "model_keeps_the_order": true, "magnon_bandwidth_meV": 0.28, "spin_wave_stiffness_meV_Å2": 0.5, "exchange_stiffness_pJ_per_m": 0.01, "mean_spins_with_what_they_induce_μB": {"Eu": 7.0}, "chief_couplings": [{"pair": "Eu–Eu", "distance_Å": 3.92, "neighbours": 4, "J_meV": 0.08}, {"pair": "Eu–Eu", "distance_Å": 5.54, "neighbours": 4, "J_meV": 0.08}]}, "structure": {"cell": {"a": 3.916, "c": 8.632}, "sites": [["Sr", "1a", 0, 0, 0], ["Eu", "1b", 0.5, 0.5, 0.3441], ["Cu", "2c", 0.5, 0, 0.6655], ["S", "1a", 0, 0, 0.5039], ["S", "1b", 0.5, 0.5, 0.8285], ["F", "2c", 0.5, 0, 0.1704]], "relaxed_in": "r²SCAN", "starting_structure": "a calculated one from the Open Quantum Materials Database"}, "ground_state": {"method": "r²SCAN", "program": "dft", "energy_above_hull_meV_per_atom": 38, "magnetic_order": "ferromagnetic", "kind_of_order_is_decided_in_this_method": false}, "notes_on_the_results": {"notes": ["Europium's couplings are weak, so they can be sensitive to the PAW data, to the U, and to the orbitals on which that acts, which here are orthogonalised pseudo-atomic ones.", "In this calculation it is an insulator.", "All of one atom's couplings add up to: Eu +0.69 meV. The model fades them out between 7 and 14 Å, and each sum is of the faded ones, though the chief couplings are given whole.", "In the model this order is stable against every small turn, so no spiral, canting or other order lies lower.", "In one direction its order has next to no stiffness, since its layers or chains are hardly coupled or since couplings cancel, and a lone layer or chain of such spins never quite orders. So the Monte Carlo's figure is only an estimate: the temperature at which the order spreads across the finite sample that was simulated, or across one of its layers. Whether and where the real crystal orders would depend on its anisotropy and on quantum fluctuations, which are left out.", "The magnons are from linear spin-wave theory without anisotropy. Their stiffness is the geometric mean of three principal values that run from 0.08 to 1.2 meV Å².", "The response is on a k-mesh of 128 points, with a smearing of 0.05 eV.", "The remaining notes are on the crystal's structure and ground state.", "The magnetic order is undecided, since the lowest states are too close to rank with confidence.", "The gap depends on the order: in r²SCAN and on the same k-points, another state, with opposed spins and no net moment, has a gap that is 0.08 eV wider."]}, "run_times": {"this_property": ["r²SCAN+U single point (8 atoms, 100 k-points, spin-polarised, light settings): 13 s on 4 vCPUs (Intel Xeon).", "r²SCAN+U single point with exchange couplings (8 atoms, 128 k-points, spin-polarised): 3.8 min on 4 vCPUs (Intel Xeon).", "UppASD, classical Heisenberg Monte Carlo temperature scan with the model's ground state and spin waves (1 spin and 39 couplings per cell, supercells of some thousands of spins): 82 s on 2 vCPUs (Intel Xeon).", "Together these used 19 vCPU-minutes."]}}